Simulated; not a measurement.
{"formula": "Li2Te", "space_group": "Fm-3m", "property": "relaxed structure and ground state", "method": {"name": "optB88-vdW", "program": "VASP 6.6.1", "in_general": "The crystal is relaxed with density functional theory in VASP, a plane-wave PAW code, using optB88-vdW, a nonlocal van der Waals functional, with spin. DFT starts from a learned potential's guess (PET-MAD or PET-OMat) where that lies near the starting structure, and from the starting structure too where the guess goes far. A few collinear magnetic orders are tried wherever a moment survives, and the relaxation keeps the starting symmetry unless such an order lowers it. All this is at 0 K, for perfectly ordered crystals, without zero-point energy, spin–orbit coupling or a Hubbard U. VASP gives the energies, forces and stresses, and our own optimiser moves the atoms and the cell, with the stress corrected for the finite cutoff.", "caveats": ["Spin–orbit coupling, which is left out, may narrow this gap. In our tests on 257 tellurides, pooled over methods from PBE and r²SCAN to hybrids and G₀W₀, it took 0.2 eV off the gap in the median, and up to 0.6."]}, "values": {"volume_Å3_per_atom": 22.94, "density_g_per_cm3": 3.41, "formation_energy_eV_per_atom": -1.113, "band_gap_eV": 2.57, "least_direct_gap_eV": 3.23, "magnetic_order": "none"}, "structure": {"cell": {"a": 6.506}, "sites": [["Li", "8c", 0.25, 0.25, 0.25], ["Te", "4a", 0, 0, 0]], "relaxed_in": "optB88-vdW", "starting_structure": "a measured one from the Crystallography Open Database", "before_relaxation": {"space_group": "Fm-3m", "cell": {"a": 6.504}, "sites": [["Li", "8c", 0.25, 0.25, 0.25], ["Te", "4a", 0, 0, 0]]}}, "measured": ["Measured at an unlisted temperature: a = 6.504 Å (Zintl et al., Zeitschrift für Elektrochemie und angewandte physikalische Chemie 40, 588, 1934; COD 1010875). Cells that old were often given in kX units, and so may be 0.2% too short. The relaxed volume is 0.1% larger."], "notes_on_the_results": {"notes": ["Relaxed Li₂Te: space group Fm-3m, 3 atoms in the primitive cell, 22.94 Å³ per atom, 3.41 g/cm³", "Neighbours: Li has 4 Te at 2.82 Å [LiTe₄ tetrahedron]. Te has 8 Li at 2.82 Å [TeLi₈ cube]. The shortest Li–Li distance is 3.25 Å.", "Formation energy: −1.113 eV per atom, from bcc Li (space group Im-3m) and trigonal Te (space group P3_121).", "Magnetism: no moments survive from a start with parallel spins.", "Band gap (optB88-vdW): 2.57 eV, indirect, from Γ to X. The least direct gap is 3.23 eV, at Γ. Spin–orbit coupling, which is left out, may narrow this gap. In our tests on 257 tellurides, pooled over methods from PBE and r²SCAN to hybrids and G₀W₀, it took 0.2 eV off the gap in the median, and up to 0.6."]}, "run_times": {"this_calculation": ["VASP, optB88-vdW single point, 2 runs (3 atoms): 10 s (4×4×4 k-mesh, spin-polarised, light settings) and 20 s (7×7×7 k-mesh) on 16 vCPUs.", "The learned potential PET-OMat, finite-difference Hessian to precondition DFT's relaxation (3 atoms): 11 s on 4 vCPUs (AMD EPYC).", "VASP, optB88-vdW relaxation (3 atoms, 4×4×4 k-mesh, 3 steps): 18 s on 16 vCPUs (AMD EPYC).", "VASP, optB88-vdW single point with band energies (3 atoms, 5×5×5 k-mesh, bands at 65 k-points): 17 s on 16 vCPUs (AMD EPYC).", "Together these used 18 vCPU-minutes."]}}